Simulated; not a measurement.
{"material": "AlAs/Si₀.₀₉₃₇₅Ge₀.₉₀₆₂₅ on GaAs(110)", "family": "junctions between semiconductors of different families", "design": {"substrate": "GaAs", "face": "110", "first": "AlAs", "second": "Si0.09375Ge0.90625"}, "junction": "AlAs/Si₀.₀₉₃₇₅Ge₀.₉₀₆₂₅ on GaAs(110)", "substrate": "GaAs", "face": "110", "method": "VASP. Each layer is strained to the substrate's lattice and relaxed in r²SCAN+rVV10. Its band edges are HSE06's, plus the shift that spin–orbit coupling gives the valence edge in r²SCAN. A superlattice of the two, relaxed in r²SCAN, lines them up. An alloy's conduction edge is the centre of its lowest unfolded valley. Its valence edge comes from the centre of its cell's three top levels, split again by the standard three-band formula, with its parents' calculated splitting under this strain and the cell's own strength of spin–orbit coupling.", "check_against_measurements": {"summary": "Against 14 measured junctions between families, the barrier for holes missed by 0.38 eV on average and by up to 0.75. Ten have germanium or its tin alloy as one side, six of them from one laboratory, and all ten steps came out too large in size. Only two join a III–V to a II–VI, and both came out about 0.2 eV too small. The other two, with silicon and copper chloride, came out 0.6 eV too small, and silicon-rich layers were left out of these rules after that was seen. Ten were measured on (001), where the offset depends on the interface's make-up, and all were calculated on (110). Barriers for electrons missed by 0.34 on average, their changes were no better than predicting none, and the gaps weren't scored.", "properties": {"barrier for holes": {"bar": "missed, with values 0.38 eV off on average against a bar of 0.34, though its error in a change is 0.17 where predicting no change has 0.49", "least_change_taken_as_resolved": "0.65 eV"}}, "failed": {"barrier for electrons": "an error in a change of 0.34 eV, against a bar of 0.17 and 0.33 for predicting no change"}}, "limits": "The atoms are at rest and the interfaces abrupt. Each layer is taken as coherent and uniform, whether or not it could be grown so. This method's gaps are mostly too small, by up to about 0.3 eV in cubic III–V compounds, 0.5 in cubic II–VI ones and 0.9 in ZnO, so it can close a narrow gap that is really open. Real interfaces between families mix and dope each other, which is left out. Against the centre of the top levels in cells of 256 atoms, in r²SCAN without spin–orbit coupling, an alloy's valence edge was mostly within 0.04 eV, but up to 0.12 too low in alloys of very unlike anions, whose highest, partly localised level lay up to 0.18 above it. The small cell also mixes the valleys, so the conduction edge can lie 0.3 eV above the cell's lowest level, and is then uncertain by about 0.1.", "definition": "A barrier is the step in energy that a carrier meets in passing from the first layer into the second, as the mean of the superlattice's two interfaces. For electrons it is the second layer's conduction edge less the first's, and for holes the first layer's valence edge less the second's.", "barriers_eV": {"HSE06": {"electrons": -0.007, "holes": -1.235}, "HSE06 with spin–orbit coupling": {"electrons": -0.007, "holes": -1.216}}, "alignment_as_calculated": "of type I, with both carriers in the second layer, though its smaller barrier is near enough to zero for the method's error to change the type", "first_layer": {"material": "AlAs", "cell": "four atoms", "unstrained_a_by_Vegards_law_A": 5.665, "mean_strain_in_plane_percent": -0.25, "strain_along_growth_axis_percent": 0.19, "mean_tensile_stress_in_plane_GPa": -0.4, "mean_bond_lengths_A": {"Al–As": 2.451}, "band_gap_eV": {"HSE06": 2.063, "HSE06 with spin–orbit coupling": 1.969}, "HSE06_valleys_above_conduction_edge_eV": {"X": [0.01, 0.01, -0.0], "Δ": [0.16, 0.16, 0.15], "L": [0.86, 0.86, 0.82, 0.82], "Γ": [0.85]}, "r2SCAN_splitting_of_top_two_valence_bands_eV": 0.02, "structure_before_relaxing": {"cell_A": [[3.996, 0.0, 0.0], [0.0, 5.651, 0.0], [0.0, 0.0, 4.012]], "symbols": ["Al", "As", "Al", "As"], "positions_A": [[0.0, 0.0, 1.003], [0.0, 1.413, 3.009], [1.998, 2.826, 3.009], [1.998, 4.238, 1.003]]}, "structure_after_relaxing": {"cell_A": [[3.996, 0.0, 0.0], [0.0, 5.651, 0.0], [0.0, 0.0, 4.013]], "symbols": ["Al", "As", "Al", "As"], "positions_A": [[-0.0, 0.001, 1.003], [0.0, 1.411, 3.01], [1.998, 2.827, 3.01], [1.998, 4.237, 1.003]]}}, "second_layer": {"material": "Si0.09375Ge0.90625", "cell": "one special quasirandom structure of 32 atoms", "unstrained_a_by_Vegards_law_A": 5.63, "mean_strain_in_plane_percent": 0.37, "strain_along_growth_axis_percent": -0.21, "mean_tensile_stress_in_plane_GPa": 0.7, "mean_bond_lengths_A": {"Ge–Ge": 2.449, "Si–Ge": 2.413, "Si–Si": 2.371}, "band_gap_eV": {"HSE06": 0.821, "HSE06 with spin–orbit coupling": 0.745}, "HSE06_valleys_above_conduction_edge_eV": {"L": [0.02, 0.0, 0.06, 0.07], "Δ": [0.19, 0.19, 0.2], "Γ": [0.26], "X": [0.32, 0.34, 0.31]}, "splitting_of_top_two_valence_bands_from_its_parents_under_this_strain_eV": 0.031, "small_cells_own_highest_level_above_the_valence_edge_eV": 0.005, "structure_before_relaxing": {"cell_A": [[7.992, 0.0, 0.0], [0.0, 11.302, 0.0], [0.0, 0.0, 7.944]], "symbols": ["Si", "Si", "Ge", "Ge", "Ge", "Ge", "Si", "Ge", "Ge", "Ge", "Ge", "Ge", "Ge", "Ge", "Ge", "Ge", "Ge", "Ge", "Ge", "Ge", "Ge", "Ge", "Ge", "Ge", "Ge", "Ge", "Ge", "Ge", "Ge", "Ge", "Ge", "Ge"], "positions_A": [[0.0, 0.0, 0.993], [0.0, 1.413, 2.979], [1.998, 2.826, 2.979], [1.998, 4.238, 0.993], [0.0, 0.0, 4.965], [0.0, 1.413, 6.951], [1.998, 2.826, 6.951], [1.998, 4.238, 4.965], [0.0, 5.651, 0.993], [0.0, 7.064, 2.979], [1.998, 8.476, 2.979], [1.998, 9.889, 0.993], [0.0, 5.651, 4.965], [0.0, 7.064, 6.951], [1.998, 8.476, 6.951], [1.998, 9.889, 4.965], [3.996, 0.0, 0.993], [3.996, 1.413, 2.979], [5.994, 2.826, 2.979], [5.994, 4.238, 0.993], [3.996, 0.0, 4.965], [3.996, 1.413, 6.951], [5.994, 2.826, 6.951], [5.994, 4.238, 4.965], [3.996, 5.651, 0.993], [3.996, 7.064, 2.979], [5.994, 8.476, 2.979], [5.994, 9.889, 0.993], [3.996, 5.651, 4.965], [3.996, 7.064, 6.951], [5.994, 8.476, 6.951], [5.994, 9.889, 4.965]]}, "structure_after_relaxing": {"cell_A": [[7.992, 0.0, 0.0], [0.0, 11.302, 0.0], [0.0, 0.0, 7.946]], "symbols": ["Si", "Si", "Ge", "Ge", "Ge", "Ge", "Si", "Ge", "Ge", "Ge", "Ge", "Ge", "Ge", "Ge", "Ge", "Ge", "Ge", "Ge", "Ge", "Ge", "Ge", "Ge", "Ge", "Ge", "Ge", "Ge", "Ge", "Ge", "Ge", "Ge", "Ge", "Ge"], "positions_A": [[0.004, 0.027, 1.015], [0.001, 1.393, 2.953], [1.967, 2.794, 2.975], [1.994, 4.21, 0.97], [0.004, 0.028, 4.943], [0.028, 1.415, 6.98], [1.993, 2.817, 6.956], [1.99, 4.204, 4.989], [0.005, 5.641, 0.989], [0.005, 7.059, 2.98], [1.994, 8.481, 2.976], [1.966, 9.921, 0.998], [0.005, 5.641, 4.97], [-0.0, 7.066, 6.952], [1.989, 8.488, 6.957], [1.992, 9.898, 4.962], [3.991, 0.004, 0.989], [3.995, 1.415, 2.979], [6.026, 2.794, 2.974], [5.998, 4.234, 0.996], [3.991, 0.004, 4.97], [3.968, 1.438, 6.953], [5.999, 2.816, 6.956], [6.003, 4.227, 4.961], [3.991, 5.636, 0.993], [3.991, 7.065, 2.976], [5.998, 8.481, 2.976], [6.025, 9.928, 0.994], [3.992, 5.635, 4.966], [3.996, 7.073, 6.956], [6.002, 8.489, 6.957], [5.999, 9.905, 4.966]]}}, "superlattice_before_relaxing": {"cell_A": [[7.992, 0.0, 0.0], [0.0, 11.302, 0.0], [0.0, 0.0, 31.945]], "symbols": ["Al", "As", "Al", "As", "Al", "As", "Al", "As", "Al", "As", "Al", "As", "Al", "As", "Al", "As", "Al", "As", "Al", "As", "Al", "As", "Al", "As", "Al", "As", "Al", "As", "Al", "As", "Al", "As", "Al", "As", "Al", "As", "Al", "As", "Al", "As", "Al", "As", "Al", "As", "Al", "As", "Al", "As", "Al", "As", "Al", "As", "Al", "As", "Al", "As", "Al", "As", "Al", "As", "Al", "As", "Al", "As", "Si", "Si", "Ge", "Ge", "Ge", "Ge", "Si", "Ge", "Ge", "Ge", "Ge", "Ge", "Ge", "Ge", "Ge", "Ge", "Ge", "Ge", "Ge", "Ge", "Ge", "Ge", "Ge", "Ge", "Ge", "Ge", "Ge", "Ge", "Ge", "Ge", "Ge", "Ge", "Si", "Si", "Ge", "Ge", "Ge", "Ge", "Si", "Ge", "Ge", "Ge", "Ge", "Ge", "Ge", "Ge", "Ge", "Ge", "Ge", "Ge", "Ge", "Ge", "Ge", "Ge", "Ge", "Ge", "Ge", "Ge", "Ge", "Ge", "Ge", "Ge", "Ge", "Ge"], "positions_A": [[0.0, 0.001, 1.003], [0.0, 1.411, 3.01], [1.998, 2.827, 3.01], [1.998, 4.237, 1.003], [0.0, 0.001, 5.017], [0.0, 1.411, 7.023], [1.998, 2.827, 7.023], [1.998, 4.237, 5.017], [0.0, 0.001, 9.03], [0.0, 1.411, 11.037], [1.998, 2.827, 11.037], [1.998, 4.237, 9.03], [0.0, 0.001, 13.044], [0.0, 1.411, 15.05], [1.998, 2.827, 15.05], [1.998, 4.237, 13.044], [0.0, 5.652, 1.003], [0.0, 7.062, 3.01], [1.998, 8.478, 3.01], [1.998, 9.888, 1.003], [0.0, 5.652, 5.017], [0.0, 7.062, 7.023], [1.998, 8.478, 7.023], [1.998, 9.888, 5.017], [0.0, 5.652, 9.03], [0.0, 7.062, 11.037], [1.998, 8.478, 11.037], [1.998, 9.888, 9.03], [0.0, 5.652, 13.044], [0.0, 7.062, 15.05], [1.998, 8.478, 15.05], [1.998, 9.888, 13.044], [3.996, 0.001, 1.003], [3.996, 1.411, 3.01], [5.994, 2.827, 3.01], [5.994, 4.237, 1.003], [3.996, 0.001, 5.017], [3.996, 1.411, 7.023], [5.994, 2.827, 7.023], [5.994, 4.237, 5.017], [3.996, 0.001, 9.03], [3.996, 1.411, 11.037], [5.994, 2.827, 11.037], [5.994, 4.237, 9.03], [3.996, 0.001, 13.044], [3.996, 1.411, 15.05], [5.994, 2.827, 15.05], [5.994, 4.237, 13.044], [3.996, 5.652, 1.003], [3.996, 7.062, 3.01], [5.994, 8.478, 3.01], [5.994, 9.888, 1.003], [3.996, 5.652, 5.017], [3.996, 7.062, 7.023], [5.994, 8.478, 7.023], [5.994, 9.888, 5.017], [3.996, 5.652, 9.03], [3.996, 7.062, 11.037], [5.994, 8.478, 11.037], [5.994, 9.888, 9.03], [3.996, 5.652, 13.044], [3.996, 7.062, 15.05], [5.994, 8.478, 15.05], [5.994, 9.888, 13.044], [0.004, 0.027, 17.069], [0.001, 1.393, 19.007], [1.967, 2.794, 19.028], [1.994, 4.21, 17.023], [0.004, 0.028, 20.997], [0.028, 1.415, 23.033], [1.993, 2.817, 23.01], [1.99, 4.204, 21.042], [0.005, 5.641, 17.043], [0.005, 7.059, 19.033], [1.994, 8.481, 19.029], [1.966, 9.921, 17.052], [0.005, 5.641, 21.024], [7.991, 7.066, 23.006], [1.989, 8.488, 23.011], [1.992, 9.898, 21.016], [3.991, 0.004, 17.043], [3.995, 1.415, 19.032], [6.026, 2.794, 19.028], [5.998, 4.234, 17.05], [3.991, 0.004, 21.023], [3.968, 1.438, 23.007], [5.999, 2.816, 23.009], [6.003, 4.227, 21.015], [3.991, 5.636, 17.047], [3.991, 7.065, 19.029], [5.998, 8.481, 19.029], [6.025, 9.928, 17.048], [3.992, 5.635, 21.02], [3.996, 7.073, 23.01], [6.002, 8.489, 23.011], [5.999, 9.905, 21.02], [0.004, 0.027, 25.014], [0.001, 1.393, 26.952], [1.967, 2.794, 26.974], [1.994, 4.21, 24.969], [0.004, 0.028, 28.942], [0.028, 1.415, 30.979], [1.993, 2.817, 30.955], [1.99, 4.204, 28.988], [0.005, 5.641, 24.988], [0.005, 7.059, 26.979], [1.994, 8.481, 26.975], [1.966, 9.921, 24.997], [0.005, 5.641, 28.969], [7.991, 7.066, 30.951], [1.989, 8.488, 30.956], [1.992, 9.898, 28.961], [3.991, 0.004, 24.989], [3.995, 1.415, 26.978], [6.026, 2.794, 26.974], [5.998, 4.234, 24.995], [3.991, 0.004, 28.969], [3.968, 1.438, 30.952], [5.999, 2.816, 30.955], [6.003, 4.227, 28.961], [3.991, 5.636, 24.992], [3.991, 7.065, 26.975], [5.998, 8.481, 26.975], [6.025, 9.928, 24.993], [3.992, 5.635, 28.965], [3.996, 7.073, 30.956], [6.002, 8.489, 30.956], [5.999, 9.905, 28.965]]}, "superlattice_after_relaxing": {"cell_A": [[7.992, 0.0, 0.0], [0.0, 11.302, 0.0], [0.0, 0.0, 31.945]], "symbols": ["Al", "As", "Al", "As", "Al", "As", "Al", "As", "Al", "As", "Al", "As", "Al", "As", "Al", "As", "Al", "As", "Al", "As", "Al", "As", "Al", "As", "Al", "As", "Al", "As", "Al", "As", "Al", "As", "Al", "As", "Al", "As", "Al", "As", "Al", "As", "Al", "As", "Al", "As", "Al", "As", "Al", "As", "Al", "As", "Al", "As", "Al", "As", "Al", "As", "Al", "As", "Al", "As", "Al", "As", "Al", "As", "Si", "Si", "Ge", "Ge", "Ge", "Ge", "Si", "Ge", "Ge", "Ge", "Ge", "Ge", "Ge", "Ge", "Ge", "Ge", "Ge", "Ge", "Ge", "Ge", "Ge", "Ge", "Ge", "Ge", "Ge", "Ge", "Ge", "Ge", "Ge", "Ge", "Ge", "Ge", "Si", "Si", "Ge", "Ge", "Ge", "Ge", "Si", "Ge", "Ge", "Ge", "Ge", "Ge", "Ge", "Ge", "Ge", "Ge", "Ge", "Ge", "Ge", "Ge", "Ge", "Ge", "Ge", "Ge", "Ge", "Ge", "Ge", "Ge", "Ge", "Ge", "Ge", "Ge"], "positions_A": [[0.006, -0.032, 0.994], [-0.001, 1.327, 3.037], [1.998, 2.734, 3.01], [1.998, 4.16, 0.995], [-0.0, -0.078, 5.036], [-0.0, 1.334, 7.038], [1.998, 2.749, 7.016], [1.998, 4.16, 5.008], [0.0, -0.074, 9.043], [-0.0, 1.335, 11.054], [1.998, 2.749, 11.02], [1.997, 4.159, 9.018], [-0.0, -0.094, 13.052], [-0.0, 1.334, 15.07], [1.996, 2.779, 15.049], [1.997, 4.153, 13.019], [0.001, 5.605, 1.011], [0.001, 6.978, 3.041], [1.998, 8.388, 3.023], [1.999, 9.834, 1.038], [-0.0, 5.573, 5.038], [0.0, 6.987, 7.035], [1.997, 8.401, 7.023], [1.998, 9.811, 5.02], [0.0, 5.574, 9.033], [0.0, 6.984, 11.035], [1.998, 8.396, 11.017], [1.998, 9.813, 9.022], [0.0, 5.562, 13.032], [0.0, 7.01, 15.015], [1.989, 8.449, 15.051], [1.999, 9.804, 13.01], [3.99, -0.03, 1.009], [3.997, 1.329, 3.047], [5.994, 2.738, 3.025], [5.993, 4.184, 1.039], [3.996, -0.08, 5.039], [3.996, 1.335, 7.035], [5.994, 2.749, 7.023], [5.994, 4.16, 5.021], [3.996, -0.076, 9.034], [3.996, 1.336, 11.035], [5.993, 2.749, 11.02], [5.994, 4.16, 9.021], [3.996, -0.088, 13.028], [3.996, 1.356, 15.014], [5.995, 2.779, 15.043], [5.994, 4.154, 13.016], [3.994, 5.609, 1.004], [3.994, 6.977, 3.039], [5.994, 8.39, 3.014], [5.993, 9.847, 1.03], [3.996, 5.573, 5.037], [3.995, 6.986, 7.037], [5.994, 8.4, 7.021], [5.994, 9.808, 5.016], [3.996, 5.573, 9.036], [3.996, 6.982, 11.041], [5.994, 8.396, 11.017], [5.994, 9.812, 9.021], [3.996, 5.568, 13.047], [3.996, 7.023, 15.036], [6.002, 8.449, 15.053], [5.992, 9.804, 13.011], [-0.001, 0.055, 17.105], [0.0, 1.486, 18.995], [1.964, 2.889, 19.039], [1.993, 4.258, 17.013], [0.004, 0.11, 20.982], [0.029, 1.497, 23.02], [1.992, 2.9, 23.02], [1.99, 4.284, 21.055], [-0.0, 5.671, 17.082], [0.003, 7.159, 19.024], [1.994, 8.579, 19.026], [1.953, 9.952, 17.004], [0.006, 5.723, 21.011], [7.991, 7.148, 22.997], [1.989, 8.571, 23.015], [1.992, 9.98, 21.019], [3.996, 0.012, 17.081], [3.996, 1.511, 19.015], [6.027, 2.89, 19.027], [5.998, 4.257, 17.002], [3.99, 0.09, 21.008], [3.967, 1.521, 22.997], [6.0, 2.899, 23.015], [6.003, 4.308, 21.019], [3.996, 5.663, 17.093], [3.994, 7.165, 19.022], [5.998, 8.578, 19.036], [6.039, 9.948, 17.01], [3.991, 5.717, 21.007], [3.996, 7.155, 23.0], [6.003, 8.572, 23.017], [5.999, 9.99, 21.028], [0.004, 0.111, 25.0], [0.002, 1.475, 26.933], [1.965, 2.877, 26.986], [1.994, 4.291, 24.979], [0.005, 0.126, 28.921], [0.038, 1.465, 30.975], [1.997, 2.859, 30.925], [1.99, 4.3, 28.998], [0.005, 5.725, 24.981], [0.005, 7.143, 26.972], [1.994, 8.566, 26.986], [1.965, 10.004, 25.004], [0.006, 5.74, 28.969], [7.991, 7.09, 31.0], [1.996, 8.499, 30.91], [1.992, 9.996, 28.972], [3.991, 0.087, 24.982], [3.995, 1.498, 26.972], [6.027, 2.876, 26.985], [5.998, 4.316, 25.003], [3.991, 0.103, 28.971], [3.958, 1.468, 31.0], [5.994, 2.843, 30.916], [6.001, 4.327, 28.969], [3.991, 5.719, 24.983], [3.992, 7.151, 26.963], [5.998, 8.566, 26.986], [6.027, 10.011, 25.001], [3.99, 5.729, 28.951], [3.996, 7.088, 30.984], [5.996, 8.502, 30.909], [5.999, 10.003, 28.976]]}, "run_times": ["r²SCAN+rVV10 relaxation of a strained layer in VASP, 2 runs (4 to 32 atoms): 49 to 2,188 s each on 16 vCPUs (Intel Xeon).", "r²SCAN and HSE06 levels of a strained layer in VASP, 2 runs (4 to 32 atoms): 58 to 3,160 s each on 16 vCPUs (AMD EPYC, Intel Xeon).", "r²SCAN levels of a strained layer, without and with spin–orbit coupling, in VASP, 2 runs (4 to 32 atoms): 23 to 796 s each on 16 vCPUs (AMD EPYC, Intel Xeon).", "r²SCAN relaxation of the superlattice in VASP (128 atoms): 734 s on 60 vCPUs (Intel Xeon)."]}